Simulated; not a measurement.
{"material": "amorphous Si₇₂Ca₂₂P₆ oxide", "family": "silicate glasses and oxynitrides", "design": {"base": "Si", "second": "P", "second_percent": 6, "third": "Ca", "third_percent": 22, "fourth": null, "fourth_percent": 0, "nitrogen": 0}, "nominal_atomic_percent": {"Ca": 7.83, "O": 64.41, "P": 2.14, "Si": 25.62}, "method": "One cell of this glass, which learned potentials quenched from the melt and DFT then relaxed. One cell's values scatter about the glass's. Springs kept the hot anions from pairing. So fast a quench leaves more disorder than a real glass has, and the composition may really crystallise or unmix. VASP then calculated the cells in r²SCAN+rVV10 at one k-point, without spin. A cell counts as relaxed if no force is over 0.15 eV/Å. A learned potential proposes how the ions follow a strain or a field, and directions in which it slides are pinned. That can leave one cell's modulus a fifth too high. The moduli are Voigt's averages, an upper bound. Neighbours are counted within 1.32 times the cation's usual distance to its three nearest anions, and their means are over the cations. The mean bond length averages each kind of bond's median. The formation energy is from the elements' crystals and molecules, whose runs had their own cutoff and k-meshes, with no correction. The electrons' responses are plain r²SCAN's. The spectrum is of independent electrons on a finer mesh, with the empty bands raised by HSE06's shift. Tauc's line is fitted where α is 30,000 to 200,000 per cm, and no gap is given where it ends well below the cells' lowest transitions. The index is at 633 nm, from ε∞ in a finite field, with that spectrum's dispersion.", "check_against_measurements": {"summary": "Against measurements on dense films and bulk glasses of oxides and oxynitrides, this method's mean error, and its root-mean-square error in a change, were: density 1% low and 5% (45 cases); Young's modulus 18% low and 21% (29 cases); index 1% high and 3% (34 cases); dielectric constant κ 3% low and 37% (76 cases); Tauc gap 13% low and 23% (31 cases, and 1 with no value). Over amorphous materials of all sorts, they were 1% high and 2% for 50 bond lengths, and 1% high and 13% for 53 coordination numbers. No formation energy or thermal conductivity was compared.", "properties": {"density": {"bar": "met", "least_change_taken_as_resolved": "12%"}, "Young's modulus": {"bar": "missed, with an error in a change of 21% (23% among films), against a bar of 11% and 64% for predicting no change", "least_change_taken_as_resolved": "26%"}, "refractive index": {"bar": "missed, with an error in a change of 4.1% among films, against a bar of 3.5% and 19% for predicting no change", "least_change_taken_as_resolved": "7%"}, "dielectric constant κ": {"bar": "missed, with an error in a change of 37% (45% among films), against a bar of 15% and 90% for predicting no change", "least_change_taken_as_resolved": "57%"}, "Tauc gap": {"bar": "missed, with an error in a change of 23%, against a bar of 9% and 39% for predicting no change", "least_change_taken_as_resolved": "26%"}, "mean bond length": {"bar": "missed, with an error in a change of 2.7% among films, against a bar of 2% and 22% for predicting no change", "least_change_taken_as_resolved": "4%"}, "mean coordination number": {"bar": "missed, with an error in a change of 13% (15% among films), against a bar of 10% and 69% for predicting no change", "least_change_taken_as_resolved": "17%"}}}, "atoms_in_the_cell": {"Ca": 8, "O": 65, "P": 2, "Si": 26}, "density_g_per_cm3": 2.5, "youngs_modulus_gpa": 63.822, "mean_coordination": 4.389, "mean_bond_length_angstrom": 1.846, "formation_energy_ev_per_atom": -3.022, "static_dielectric_constant": 5.53, "refractive_index": 1.539, "tauc_gap_ev": 6.966, "bulk_modulus_gpa": 36.383, "shear_modulus_gpa": 26.424, "electronic_dielectric_constant": 2.337, "hse06_gap_between_levels_at_gamma_ev": 5.749, "failures": [], "structure_from_the_learned_potential": {"cubic_cell_side_angstrom": 11.313, "positions_angstrom": {"Ca": [[9.509, 4.788, 10.002], [7.051, 7.303, 4.016], [6.761, 10.302, 5.124], [4.652, 4.617, 6.386], [10.901, 11.184, 4.95], [3.907, 7.292, 0.88], [10.574, 2.236, 7.583], [1.684, 4.587, 9.527]], "O": [[10.244, 3.813, 3.323], [7.909, 2.647, 2.955], [4.839, 6.048, 10.312], [3.665, 1.304, 8.525], [10.372, 6.826, 6.482], [1.34, 9.084, 7.495], [5.963, 3.738, 9.424], [8.847, 11.159, 4.222], [1.144, 8.621, 2.329], [10.86, 7.312, 0.784], [6.343, 1.604, 4.913], [3.8, 3.776, 11.095], [9.337, 6.987, 4.212], [8.572, 4.817, 1.547], [4.839, 1.424, 11.019], [4.008, 0.787, 4.101], [6.301, 8.332, 9.999], [5.052, 10.372, 8.916], [9.529, 0.322, 10.547], [4.912, 8.817, 4.326], [7.365, 1.626, 0.185], [3.024, 7.346, 3.512], [5.221, 2.959, 3.061], [1.497, 6.408, 7.236], [6.443, 6.644, 1.955], [3.621, 5.065, 8.303], [10.349, 9.057, 5.409], [6.828, 3.575, 7.084], [7.717, 5.944, 6.372], [7.936, 6.437, 11.002], [9.651, 2.398, 1.061], [2.051, 6.443, 11.176], [4.989, 0.159, 6.537], [6.358, 1.349, 8.428], [8.795, 8.972, 10.635], [4.781, 6.407, 4.998], [8.647, 11.228, 1.617], [6.256, 4.5, 0.526], [9.998, 9.288, 2.579], [8.169, 7.262, 8.599], [8.552, 2.956, 8.943], [1.255, 2.506, 8.483], [4.095, 9.141, 11.176], [6.825, 4.262, 4.671], [1.561, 11.146, 9.07], [10.648, 9.713, 9.041], [3.412, 7.683, 8.503], [7.395, 9.332, 3.173], [1.165, 5.969, 2.275], [5.593, 0.611, 2.027], [0.261, 4.669, 5.576], [6.346, 10.581, 11.172], [9.183, 3.748, 5.816], [3.261, 1.925, 1.745], [0.02, 4.849, 11.237], [7.052, 8.432, 6.344], [0.542, 7.27, 4.553], [11.107, 9.872, 0.309], [3.078, 8.067, 5.9], [10.951, 4.833, 8.201], [11.045, 2.105, 5.263], [11.185, 0.064, 7.109], [2.216, 1.749, 10.693], [4.05, 2.65, 5.991], [5.717, 6.56, 7.83]], "P": [[4.03, 7.687, 4.724], [10.364, 7.606, 5.104]], "Si": [[5.333, 9.609, 10.342], [7.812, 7.816, 10.094], [10.581, 3.56, 4.894], [3.507, 2.204, 0.171], [4.464, 1.536, 2.743], [0.513, 10.343, 8.123], [7.269, 5.683, 1.031], [6.07, 0.704, 0.474], [0.092, 5.634, 6.89], [9.128, 3.441, 2.215], [2.291, 7.822, 7.326], [8.854, 1.062, 0.529], [5.21, 4.465, 10.63], [7.155, 7.187, 7.297], [1.406, 7.265, 3.198], [4.997, 0.475, 8.171], [9.999, 10.061, 10.455], [0.699, 6.105, 0.66], [6.619, 2.847, 3.873], [2.138, 1.338, 9.098], [11.053, 8.771, 1.482], [7.741, 4.392, 6.027], [7.009, 2.837, 8.561], [8.678, 10.232, 2.921], [4.745, 1.376, 5.455], [4.38, 6.393, 8.747]]}}, "structure_relaxed_by_dft": {"cubic_cell_side_angstrom": 11.266, "positions_angstrom": {"Ca": [[9.469, 4.77, 9.984], [7.036, 7.268, 3.997], [6.76, 10.264, 5.075], [4.646, 4.618, 6.394], [10.86, 11.139, 4.89], [3.931, 7.269, 0.952], [10.485, 2.219, 7.548], [1.669, 4.544, 9.513]], "O": [[10.237, 3.799, 3.294], [7.9, 2.618, 2.928], [4.83, 6.034, 10.301], [3.62, 1.281, 8.485], [10.313, 6.808, 6.455], [1.336, 9.078, 7.408], [5.906, 3.722, 9.368], [8.799, 11.138, 4.184], [1.191, 8.593, 2.301], [10.834, 7.298, 0.77], [6.323, 1.582, 4.881], [3.77, 3.759, 11.069], [9.311, 6.95, 4.174], [8.55, 4.81, 1.553], [4.792, 1.4, 10.97], [3.979, 0.789, 4.093], [6.255, 8.282, 9.972], [5.005, 10.305, 8.889], [9.497, 0.331, 10.451], [4.906, 8.784, 4.278], [7.33, 1.631, 0.164], [3.021, 7.289, 3.526], [5.203, 2.947, 3.027], [1.492, 6.406, 7.212], [6.381, 6.608, 1.946], [3.591, 5.056, 8.303], [10.238, 9.035, 5.396], [6.815, 3.525, 7.046], [7.688, 5.902, 6.361], [7.902, 6.405, 10.962], [9.636, 2.396, 1.024], [2.075, 6.402, 11.163], [4.964, 0.142, 6.512], [6.322, 1.322, 8.416], [8.75, 8.939, 10.626], [4.806, 6.385, 4.98], [8.632, 11.181, 1.57], [6.25, 4.446, 0.522], [10.011, 9.288, 2.573], [8.138, 7.246, 8.567], [8.511, 2.944, 8.934], [1.221, 2.501, 8.419], [4.059, 9.111, 11.18], [6.816, 4.239, 4.633], [1.489, 11.101, 9.035], [10.579, 9.611, 8.981], [3.397, 7.682, 8.495], [7.386, 9.28, 3.125], [1.135, 5.936, 2.299], [5.569, 0.602, 2.018], [0.28, 4.674, 5.549], [6.329, 10.531, 11.118], [9.173, 3.718, 5.788], [3.208, 1.902, 1.748], [0.019, 4.819, 11.214], [7.025, 8.392, 6.294], [0.539, 7.299, 4.553], [11.089, 9.858, 0.286], [3.113, 8.039, 5.889], [10.893, 4.825, 8.181], [11.045, 2.088, 5.228], [11.062, 0.063, 7.069], [2.168, 1.751, 10.64], [4.054, 2.653, 5.988], [5.689, 6.533, 7.811]], "P": [[4.042, 7.655, 4.706], [10.305, 7.591, 5.085]], "Si": [[5.289, 9.558, 10.321], [7.773, 7.786, 10.065], [10.576, 3.545, 4.865], [3.463, 2.186, 0.175], [4.432, 1.525, 2.727], [0.465, 10.291, 8.064], [7.233, 5.651, 1.033], [6.041, 0.699, 0.465], [0.091, 5.626, 6.873], [9.115, 3.425, 2.194], [2.296, 7.814, 7.298], [8.826, 1.069, 0.486], [5.18, 4.443, 10.596], [7.125, 7.157, 7.266], [1.407, 7.243, 3.199], [4.959, 0.455, 8.145], [9.958, 10.015, 10.397], [0.708, 6.075, 0.677], [6.603, 2.824, 3.837], [2.091, 1.329, 9.047], [11.049, 8.758, 1.462], [7.723, 4.356, 5.994], [6.969, 2.813, 8.537], [8.658, 10.201, 2.883], [4.727, 1.37, 5.442], [4.355, 6.387, 8.745]]}}, "run_times": ["melt and quench on the learned potential PET-MAD-S 1.6 (with VASP's single points, to correct its pressure), 6 runs (101 atoms): 6,696 to 8,250 s each on 4 vCPUs (AMD EPYC).", "r²SCAN+rVV10 relaxation in VASP, 6 runs (101 atoms): 249 to 1,569 s each on 16 vCPUs (AMD EPYC, Intel Xeon).", "r²SCAN response to a field in VASP, 4 runs (101 atoms): 1,178 to 2,177 s each on 16 vCPUs (AMD EPYC, Intel Xeon).", "r²SCAN+rVV10 force constants in VASP, 4 runs (101 atoms): 487 to 1,097 s each on 16 vCPUs (AMD EPYC, Intel Xeon).", "r²SCAN+rVV10 elastic constants in VASP, 6 runs (101 atoms): 759 to 1,266 s each on 16 vCPUs (AMD EPYC, Intel Xeon).", "HSE06 levels in VASP, 4 runs (101 atoms): 173 to 324 s each on 16 vCPUs (AMD EPYC, Intel Xeon).", "r²SCAN optical spectrum in VASP, 4 runs (101 atoms): 641 to 864 s each on 16 vCPUs (AMD EPYC, Intel Xeon).", "r²SCAN response to a field in VASP (again, by damped steps, as the Born charges had missed their sum rule) (101 atoms): 3,232 s on 16 vCPUs (AMD EPYC)."]}